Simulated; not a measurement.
{"step": "CHCC* → CCC* + H*", "face": "Al₃Ta(110)", "about": "Part of a network of reactions for the thermal atomic layer deposition of Al3Ta on itself. The slab was cut from the crystal at rev-vdW-DF2's lattice (a = 3.846, c = 8.550 Å), and is 8.1 Å thick, with its lowest 57% of atoms held and Al outermost. In rev-vdW-DF2 it had the lowest surface energy of 23 endings of 9 low-index faces that aren't polar, each in its smallest cell, at chemical potentials midway between those of the film's equilibria with its two neighbouring solids. In rev-vdW-DF2's tests of this slab with Cl, CO and an adatom, a finer k-mesh than the energies' moved an energy of adsorption by up to 0.01 eV (0.7%), a wider cell (where the site was the same) by 0.01 eV (0.6%), and more held layers by 0.04 eV (2.3%), where the percentages are of those energies' mean size.", "method": "Plane-wave PAW DFT in our DFT code. rev-vdW-DF2 made the structures and vibrations, from starts that learned potentials proposed, and r²SCAN+rVV10, optB88-vdW and RPBE are single points on those structures. optB88-vdW is close kin to rev-vdW-DF2, so their agreement shows little, and RPBE has no dispersion, so it binds large fragments too weakly. A star marks what is adsorbed. Each fragment is alone in its cell on a clean face, where a film that grows is crowded and rough. Energies are electronic, with no zero-point energy unless they say so. The slab is Al66Ta18, with its lowest 48 atoms held, in a cell of 1.40 nm² by 25 Å, with a dipole correction. Its k-mesh is 2×2 shifted for structures and 3×3 for energies, which are extrapolated from a Gaussian smearing of 0.2 eV. Each energy had a search for lower electronic states. rev-vdW-DF2's also tested for a magnet, and the other methods have spin only where it found one. Wavenumbers are with the slab held still, so by the reduced mass the stretch of a bond to one of its atoms is too low, by up to about half where that atom is much the lighter. Reactants and products are each at their lowest found, and apart, from runs that aren't among those timed here. Atoms count as bonded within 1.22 times the sum of their covalent radii plus 0.1 Å, and hollows of different stacking aren't told apart.", "search": "The learned potential PET-MAD began 18 scans and 40 guesses with the bonds half made, and refined the lowest, which it also tried at 24 other places. Another learned potential climbed from 32 copies of the lowest tops. DFT tried 1 of the lowest paths, and a lower one may exist. Moves between sites and conformers are taken to be faster than the step. One calculator jumped between all these structures, which is the likely cause of any warning on its trajectory's energy.", "known_errors": ["Against 15 barriers of small molecules on Ru, Rh, Ir and NiAl, derived from measurements (three are those of functionals that match molecular beams, one of them RPBE), the mean absolute error was 0.41 eV (46% of the mean size) in rev-vdW-DF2, 0.50 (55%) in r²SCAN+rVV10, 0.35 (39%) in optB88-vdW and 0.16 (18%) in RPBE. On average rev-vdW-DF2 put the 7 from the gas 0.56 eV (77%) too low, the 5 splittings on the surface 0.29 eV (31%) too low and the 3 recombinations 0.28 eV (22%) too high. In rev-vdW-DF2, 29 differences between them of over 0.2 eV (0.87 on average) were 58% off, and 86% had the right sign. So rev-vdW-DF2 missed our pass mark (0.2 eV and 25%, with differences under 50% off and 85% right in sign). RPBE met it. Trends between faces are barely tested. No measured case had a halogen, a precursor or a large ligand, or was on Mo or a silicide.", "A random 162 steps were searched again on PET-MAD alone, about three times as hard and from another seed. In rev-vdW-DF2 its top was over 0.1 eV lower (about 14% of a typical barrier) in 24, and that much higher in 11. Only 10 of the lower ones were converged saddles that lead to the products, and those were at most 0.5 eV lower.", "As a test of the program alone, VASP made r²SCAN+rVV10 single points on the same structures for 1099 steps of smaller fragments without spin. Its barriers differed from our DFT code's by a mean 0.004 eV (0.6% of their mean size), and by at most 0.03."], "outcome": "The top is a saddle that was converged on DFT's forces, with a negative curvature along its mode. DFT relaxations from its two sides gave the structures before and after it. Those could stop at 0.05 eV/Å, so either may be a shelf and no true minimum.", "top_above_the_reactants_eV": {"rev-vdW-DF2": 1.73, "r²SCAN+rVV10": 1.82, "optB88-vdW": 1.7, "RPBE": 1.9, "range": "0.20 eV, 11% of their mean size (0.12 eV without RPBE)"}, "reaction_energy_eV": {"rev-vdW-DF2": 0.44, "r²SCAN+rVV10": 0.42, "optB88-vdW": 0.36, "RPBE": 0.57, "range": "0.21 eV, 47% of their mean size (0.08 eV without RPBE)", "signs": "agree"}, "rates": {"about": "By transition-state theory, at kT/h over the highest in free energy of the top and the two sides, with no tunnelling, diffusion or count of equivalent paths. Where two fragments meet, a constant is per site, and is to be multiplied by both coverages. The adsorbate's atoms vibrate harmonically on a rigid slab, with imaginary modes and those under 50 cm⁻¹ raised to that, which understates the entropy of what is loosely bound.", "°C": [200, 300, 400], "forward": {"rev-vdW-DF2_zero_point_change_to_the_top_eV": -0.15, "rev-vdW-DF2_prefactor_over_the_top_at_300_°C_per_s": "1.3e+13", "log10_rate_constant_per_s": {"rev-vdW-DF2": [-3.9, -0.8, 1.3], "r²SCAN+rVV10": [-4.7, -1.5, 0.7], "optB88-vdW": [-3.5, -0.5, 1.6], "RPBE": [-5.6, -2.2, 0.1], "range": [2.1, 1.7, 1.5], "range_without_RPBE": [1.2, 1.0, 0.9]}}, "backward": {"rev-vdW-DF2_zero_point_change_to_the_top_eV": -0.04, "rev-vdW-DF2_prefactor_over_the_top_at_300_°C_per_s": "1.3e+13", "log10_rate_constant_per_s": {"rev-vdW-DF2": [-0.3, 2.1, 3.8], "r²SCAN+rVV10": [-1.4, 1.2, 3.0], "optB88-vdW": [-0.8, 1.7, 3.4], "RPBE": [-0.6, 1.8, 3.6], "range": [1.1, 0.9, 0.8], "range_without_RPBE": [1.1, 0.9, 0.8]}}}, "in_rev-vdW-DF2": {"apart": {"CHCC*": "C to 2 Al and 1 Ta (×2); C to 2 Al", "CCC*": "C to 2 Al and 1 Ta (×2); C to 1 Ta", "H*": "H to 2 Al"}, "along_the_path": {"before": {"eV_against_the_top_on_the_structures_mesh": -1.72, "parting_C3–H4_Å": 1.1, "bonded": "C to 2 Al and 1 Ta (×2); C to 2 Al"}, "top": {"eV_against_the_top_on_the_structures_mesh": 0.0, "parting_C3–H4_Å": 1.65, "bonded": "C to 2 Al and 1 Ta (×2); C to 1 Ta; H to 1 Al"}, "after": {"eV_against_the_top_on_the_structures_mesh": -1.38, "parting_C3–H4_Å": 2.95, "bonded": "C to 2 Al and 1 Ta (×2); C to 1 Ta; H to 2 Al"}}, "at_the_top": {"bonds_to_the_slab_Å": {"C1–Al(s)": [1.98, 1.98], "C1–Ta(s)": [2.58], "C2–Ta(s)": [2.34], "C3–Al(s)": [1.96, 2.1], "C3–Ta(s)": [2.49], "H4–Al(s)": [1.7]}, "own_bonds_Å": {"C1–C2": 1.31, "C2–C3": 1.33}, "bader_charge_e": -3.02, "bader_charges_e": {"C1": -1.18, "C2": -0.45, "C3": -1.03, "H4": -0.36}, "work_function_eV": {"clean": 4.01, "with_it": 4.18}, "d_band_centre_of_the_bonded_atoms_when_clean_eV": 0.47, "largest_move_of_a_slab_atom_Å": 0.22, "wavenumbers_cm-1": "1087i 233 317 356 391 408 476 544 667 1195 1442 1717", "structure_Å": "C1 0.00 0.00 1.01; C2 0.07 -1.30 1.18; C3 0.05 -2.62 1.00; H4 -1.34 -3.15 1.70; Ta(s) -0.03 -1.38 -1.16; Al(s) -1.54 0.85 0.11; Al(s) 1.50 0.88 0.08; Al(s) 1.47 -3.62 0.09; Al(s) -1.56 -3.61 0.07"}}, "run_times": ["a search for a fragment's poses with the learned potential PET-MAD (88 atoms): 270 s on 16 vCPUs (AMD EPYC).", "a search for a step's saddles with the learned potential PET-MAD (88 atoms): 687 s on 16 vCPUs (Intel Xeon).", "rev-vdW-DF2 search for a saddle and its ends in our DFT code, with the learned potential PET-MAD choosing the steps (88 atoms): 1,713 s on 16 vCPUs (Intel Xeon).", "rev-vdW-DF2 relaxation of a slab in our DFT code (84 atoms): 35 s on 16 vCPUs (AMD EPYC).", "rev-vdW-DF2 single point on a slab in our DFT code, with a search for lower electronic states, 3 runs (84 to 88 atoms): 18 to 252 s each on 16 vCPUs (AMD EPYC).", "r²SCAN+rVV10 single point on a slab in our DFT code, with a search for lower electronic states, 2 runs (84 to 88 atoms): 126 to 194 s each on 16 vCPUs (AMD EPYC).", "optB88-vdW single point on a slab in our DFT code, with a search for lower electronic states, 2 runs (84 to 88 atoms): 29 to 155 s each on 16 vCPUs (AMD EPYC, Intel Xeon).", "RPBE single point on a slab in our DFT code, with a search for lower electronic states, 2 runs (84 to 88 atoms): 28 to 87 s each on 16 vCPUs (AMD EPYC, Intel Xeon).", "searches for saddles and their ends with a learned potential, and not DFT (88 atoms): 16 s on one shared H100.", "rev-vdW-DF2 force constants of an adsorbate by finite differences in our DFT code (88 atoms): 471 s on 16 vCPUs (AMD EPYC)."]}